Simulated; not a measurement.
{"formula": "TaVGaC", "space_group": "P6_3mc", "property": "orbital make-up of the electronic states", "method": {"name": "r²SCAN, with Löwdin's projections of the states", "program": "our DFT code", "known_error": "In our tests on 61 crystals, our DFT code and VASP agreed within 0.05 eV on a centre and 1 point on a share nine times in ten, but another choice of orbitals often changes a share by 10 to 60% of itself, and typically moves a centre by 0.1 eV, or by 0.3 for an early metal's d and 0.7 for a metal's p."}, "notes": ["Our DFT code projects the states on free atoms' orbitals, made orthogonal by Löwdin's method, and our own script averages over energy, so counts and shares are approximate.", "A shell's centre is the mean energy of the middle 80% of its filled states, over all its element's atoms, and its marks are the means around their 10% and 90% points. Its count includes its share of the bonds, so a formally empty shell has one too.", "Energies are from the Fermi level, and states are counted down to −17 eV. A shell may have gaps between its marks, so its centre is a mean and needn't be a level. Weight in a distant band can pull a mark far out, and the centre too.", "Densities of states are of both spins, and are converged to about 5%, except beside narrow peaks and in dips. Those at the Fermi level are averaged over about 0.1 eV, so beside a steep edge they take in its tail.", "The rest of the states lies in shells that aren't named, such as most elements' outer s, or in no orbital, as between the atoms. Most metals' empty p shells aren't projected on, so their neighbours' counts and shares take in part of that weight.", "These states are calculated without spin–orbit coupling, which would split Ta 5d."], "caution": "The crystal's structure or ground state is in some doubt; see the notes after the results.", "values": {"filled_shells": {"Ta 5d": {"electrons_per_atom": 3.9, "centre_eV": -3.59, "lower_mark_eV": null, "upper_mark_eV": -0.9}, "V 3d": {"electrons_per_atom": 3.9, "centre_eV": -2.67, "lower_mark_eV": -6.5, "upper_mark_eV": -0.4}, "Ga 4s": {"electrons_per_atom": 1.1, "centre_eV": -6.69, "lower_mark_eV": -9.5, "upper_mark_eV": -3.4}, "Ga 4p": {"electrons_per_atom": 2.2, "centre_eV": -3.46, "lower_mark_eV": -8.0, "upper_mark_eV": -1.4}, "C 2p": {"electrons_per_atom": 3.3, "centre_eV": -4.94, "lower_mark_eV": -6.6, "upper_mark_eV": -3.4}}, "states_at_the_fermi_level_per_eV_per_atom": 0.45, "mean_states_per_eV_per_atom_in_ranges_from_the_fermi_level": {"−1.5 to 0 eV": 0.36, "−0.3 to 0 eV": 0.43, "0 to 0.3 eV": 0.46, "0 to 1.5 eV": 0.71}, "shares_at_the_fermi_level_percent": {"V 3d": 61, "Ta 5d": 27, "Ga 4p": 7, "C 2p": 3, "the rest": 2}, "states_at_the_fermi_level_per_eV_per_atom_of_its_element": {"Ta 5d": 0.47, "V 3d": 1.09, "Ga 4s": 0.005, "Ga 4p": 0.13, "C 2p": 0.052}}, "structure": {"cell": {"a": 3.029, "c": 13.14}, "sites": [["Ta", "2b", "1/3", "2/3", 0], ["V", "2b", "1/3", "2/3", 0.3235], ["Ga", "2b", "1/3", "2/3", 0.6682], ["C", "2a", 0, 0, 0.4022]], "relaxed_in": "r²SCAN", "starting_structure": "a calculated one from the Open Quantum Materials Database"}, "ground_state": {"method": "r²SCAN", "program": "our DFT code", "energy_above_hull_meV_per_atom": 20, "magnetic_order": "ferromagnetic", "kind_of_order_is_decided_in_this_method": false}, "notes_on_the_results": {"notes": ["Part of Ta 5d lies far down, among the s bands, which pull its lower mark down to −8.7 eV, so that isn't given as a value.", "Within 1.5 eV of the Fermi level the density of states, per eV and atom and averaged over about 0.1 eV, is highest (1.03) at +1.30 eV. Within 1.5 eV of the Fermi level it is lowest (0.30) at −0.75 eV.", "The remaining notes are on the crystal's structure and ground state.", "The magnetic order is undecided, since the lowest states are too close to rank with confidence. DFT often gives a metal weak moments that the real one lacks, so this one's may not be real."]}, "run_times": {"this_property": ["Our DFT code, r²SCAN single point with density of states (8 atoms, 507 k-points, 3,125-point k-mesh for the density of states, spin-polarised): 32 s on 16 vCPUs (AMD EPYC)."]}}